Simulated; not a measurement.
{"formula": "Ni8Ga2Sb", "space_group": "C2/m", "property": "orbital make-up of the electronic states", "method": {"name": "r²SCAN, with Löwdin's projections of the states", "program": "our DFT code", "known_error": "In our tests on 61 crystals, our DFT code and VASP agreed within 0.05 eV on a centre and 1 point on a share nine times in ten, but another choice of orbitals often changes a share by 10 to 60% of itself, and typically moves a centre by 0.1 eV, or by 0.3 for an early metal's d and 0.7 for a metal's p."}, "notes": ["Our DFT code projects the states on free atoms' orbitals, made orthogonal by Löwdin's method, and our own script averages over energy, so counts and shares are approximate.", "A shell's centre is the mean energy of the middle 80% of its filled states, over all its element's atoms, and its marks are the means around their 10% and 90% points. Its count includes its share of the bonds, so a formally empty shell has one too.", "Energies are from the Fermi level, and states are counted down to −12 eV, or −17 for Ga 4s, Ga 4p, Sb 5s and Sb 5p. A shell may have gaps between its marks, so its centre is a mean and needn't be a level. Weight in a distant band can pull a mark far out, and the centre too.", "Densities of states are of both spins, and are converged to about 5%, except beside narrow peaks and in dips. Those at the Fermi level are averaged over about 0.1 eV, so beside a steep edge they take in its tail.", "The rest of the states lies in shells that aren't named, such as most elements' outer s, or in no orbital, as between the atoms. Most metals' empty p shells aren't projected on, so their neighbours' counts and shares take in part of that weight.", "These states are calculated without spin–orbit coupling, which would split Sb 5p."], "values": {"filled_shells": {"Ni 3d": {"electrons_per_atom": 8.9, "centre_eV": -1.87, "lower_mark_eV": -3.6, "upper_mark_eV": -0.5}, "Ga 4s": {"electrons_per_atom": 1.2, "centre_eV": -7.68, "lower_mark_eV": -10.1, "upper_mark_eV": -3.7}, "Ga 4p": {"electrons_per_atom": 2.6, "centre_eV": -4.31, "lower_mark_eV": -8.1, "upper_mark_eV": -1.5}, "Sb 5s": {"electrons_per_atom": 1.6, "centre_eV": -11.09, "lower_mark_eV": -12.5, "upper_mark_eV": -5.3}, "Sb 5p": {"electrons_per_atom": 3.6, "centre_eV": -5.29, "lower_mark_eV": -7.3, "upper_mark_eV": -2.3}}, "states_at_the_fermi_level_per_eV_per_atom": 0.81, "mean_states_per_eV_per_atom_in_ranges_from_the_fermi_level": {"−1.5 to 0 eV": 1.92, "−0.3 to 0 eV": 1.07, "0 to 0.3 eV": 0.66, "0 to 1.5 eV": 0.42}, "shares_at_the_fermi_level_percent": {"Ni 3d": 81, "Ga 4p": 6, "Sb 5p": 3, "Ga 4s": 1, "Sb 5s": 1, "the rest": 7}, "states_at_the_fermi_level_per_eV_per_atom_of_its_element": {"Ni 3d": 0.9, "Ga 4s": 0.065, "Ga 4p": 0.28, "Sb 5s": 0.086, "Sb 5p": 0.29}}, "structure": {"cell": {"a": 12.848, "b": 3.679, "c": 5.705, "beta": 106.53}, "sites": [["Ni", "4i", 0.0934, 0, 0.4671], ["Ni", "4i", 0.1817, 0, 0.9175], ["Ni", "4i", 0.3525, 0, 0.7948], ["Ni", "4i", 0.4587, 0, 0.2804], ["Ga", "4i", 0.2813, 0, 0.3451], ["Sb", "2a", 0, 0, 0]], "relaxed_in": "r²SCAN", "starting_structure": "a calculated one from the Alexandria database"}, "ground_state": {"method": "r²SCAN", "program": "our DFT code", "energy_above_hull_meV_per_atom": 70, "magnetic_order": "none"}, "notes_on_the_results": {"notes": ["Within 1.5 eV of the Fermi level the density of states, per eV and atom and averaged over about 0.1 eV, is highest (2.63) at −1.10 eV. Within 1.5 eV of the Fermi level it is lowest (0.26) at +1.40 eV."]}, "run_times": {"this_property": ["Our DFT code, r²SCAN single point with density of states (11 atoms, 700 k-points, 4,332-point k-mesh for the density of states): 2.6 min on 16 vCPUs (Intel Xeon)."]}}